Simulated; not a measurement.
{"material": "amorphous Mg₂Y₂O₅ on 4H-SiC", "family": "amorphous insulators on GaN and silicon carbide", "design": {"channel": "4H-SiC", "host": "Y", "guest": "Mg", "share": 0.5, "nitrogen": 0}, "what": "one cell of amorphous Mg₂Y₂O₅", "formula": "Mg24Y24O60", "method": "Quenched from the melt with the learned potential PET-MAD, which also gave the vibrations, and relaxed with its cell in r²SCAN (our DFT code). The gap with vibrations is from one snapshot, so its difference from the gap at rest is noisy. A gap is at Γ. It passes over one filled level for every 20 anions, and up to as many empty ones that are spread over fewer than ten atoms. The optical permittivity is from r²SCAN in VASP.", "check_against_measurements": {"summary": "Barriers for holes were compared with 18 photoemission values from three groups, mostly of simple oxides on GaN. A change of insulator within one group's values was 0.63 eV off, against 1.03 eV for predicting no change, but among the metal oxides alone it was hardly better than predicting no change. Barriers for electrons failed the same check (1.6 eV off, no better than no change), and oxynitrides, the interface's own dipole and the other properties are unchecked.", "properties": {"barrier for holes": {"bar": "missed, with an error in a change of 0.63 eV, where 0.5 was allowed and predicting no change gives 1.03", "least_change_taken_as_resolved": "0.65 eV"}}, "failed": {"barrier for electrons": "an error in a change of 1.63 eV, against a bar of 0.50 and 1.60 for predicting no change"}}, "known_limit": "Against 12 measured cases on GaN and SiC, ten of this method's conduction edges were within about 0.8 eV, as often high as low. MgO's was about 3 eV too low, and that of an oxide of Al and Ti 1.5 eV too high. So a change in the barrier for electrons between insulators was no better than predicting none.", "caveats": ["By our own rule, a cell is partly crystallised if its cations' strongest Bragg peak is over half a perfect crystal's. Glassy ones have 0.15 to 0.4 of it, and some lie between.", "The hybrid's gaps of these glasses can miss those of real films by about 2 eV either way. Silica's is 9.9 eV against a measured 8.9 (Afanas'ev and Stesmans, 2000), and MgO's barriers on GaN are 2.3 eV for holes and 0.1 for electrons, against a measured 1.2 and 2.8 (Supardan and colleagues, 2019)."], "quench_ps": 13.8, "partly_crystallised": false, "density_g_cm3": 4.229, "optical_permittivity_zz": 3.458, "gap_ev": {"r2scan": 3.824, "hse06": 4.777, "dielectric_dependent_pbe0": 5.862, "dielectric_dependent_pbe0_with_vibrations": 5.763}, "cations": {"Mg": {"anions_around": 4.542, "median_bond_angstrom": 2.012}, "Y": {"anions_around": 6.333, "median_bond_angstrom": 2.283}}, "largest_force_left_ev_angstrom": 0.023, "structure_from_learned_potential": {"lattice_angstrom": [[11.311, 0.0, 0.0], [0.0, 11.311, 0.0], [0.0, 0.0, 11.311]], "sites_fractional": [["O", 0.8601, 0.959, 0.9153], ["O", 0.9174, 0.4809, 0.7418], ["O", 0.4751, 0.7402, 0.6127], ["Y", 0.948, 0.0144, 0.0781], ["O", 0.9163, 0.434, 0.0827], ["O", 0.5161, 0.3509, 0.6599], ["Y", 0.0192, 0.3141, 0.7691], ["Y", 0.7268, 0.8162, 0.9953], ["Mg", 0.2783, 0.7095, 0.361], ["O", 0.3218, 0.4054, 0.0733], ["Mg", 0.0726, 0.5481, 0.334], ["O", 0.6767, 0.5047, 0.7949], ["O", 0.0016, 0.1218, 0.7224], ["Y", 0.2395, 0.8002, 0.002], ["Y", 0.1806, 0.0599, 0.7125], ["O", 0.4073, 0.2058, 0.1685], ["Mg", 0.0131, 0.3018, 0.1563], ["Y", 0.5867, 0.3441, 0.4734], ["O", 0.9731, 0.7652, 0.6469], ["O", 0.6664, 0.378, 0.0478], ["Mg", 0.0765, 0.8284, 0.5174], ["Mg", 0.8158, 0.3052, 0.0133], ["Mg", 0.5617, 0.6743, 0.1924], ["Y", 0.7326, 0.4881, 0.1992], ["O", 0.7281, 0.6817, 0.6079], ["O", 0.2136, 0.9258, 0.5659], ["Mg", 0.8269, 0.8163, 0.5598], ["O", 0.5712, 0.5367, 0.4878], ["O", 0.6354, 0.097, 0.2174], ["O", 0.2366, 0.8226, 0.232], ["Mg", 0.4437, 0.5332, 0.3593], ["O", 0.1769, 0.9005, 0.8222], ["O", 0.3104, 0.1068, 0.8453], ["O", 0.9875, 0.6639, 0.2249], ["Y", 0.0444, 0.5774, 0.6263], ["O", 0.322, 0.534, 0.6752], ["Mg", 0.4954, 0.352, 0.0897], ["O", 0.5261, 0.4928, 0.2105], ["O", 0.45, 0.9869, 0.6766], ["Mg", 0.6257, 0.5179, 0.9525], ["O", 0.768, 0.376, 0.5541], ["O", 0.5643, 0.9692, 0.8922], ["O", 0.4615, 0.5414, 0.8932], ["Y", 0.2423, 0.0417, 0.222], ["Mg", 0.4887, 0.137, 0.3016], ["Mg", 0.9239, 0.992, 0.3439], ["Mg", 0.6651, 0.9319, 0.2691], ["O", 0.1522, 0.1994, 0.1223], ["O", 0.6766, 0.8892, 0.4417], ["O", 0.3475, 0.9678, 0.0541], ["Y", 0.2865, 0.2343, 0.9847], ["O", 0.0897, 0.3712, 0.5874], ["Mg", 0.3843, 0.9539, 0.8597], ["Y", 0.5209, 0.5573, 0.6875], ["O", 0.8505, 0.1327, 0.4087], ["O", 0.0488, 0.8336, 0.036], ["Y", 0.2694, 0.5191, 0.8702], ["Y", 0.292, 0.3628, 0.5825], ["O", 0.0658, 0.3704, 0.3049], ["O", 0.3704, 0.7822, 0.8489], ["Y", 0.3682, 0.0375, 0.4991], ["Y", 0.7338, 0.3414, 0.7352], ["Mg", 0.8319, 0.0782, 0.7828], ["Mg", 0.5832, 0.7241, 0.463], ["O", 0.4154, 0.9811, 0.3131], ["O", 0.9383, 0.5339, 0.455], ["O", 0.5443, 0.1503, 0.464], ["O", 0.1717, 0.685, 0.4978], ["O", 0.1429, 0.6535, 0.7852], ["Y", 0.2847, 0.7554, 0.675], ["O", 0.7488, 0.348, 0.3276], ["Mg", 0.7598, 0.5547, 0.4868], ["Y", 0.5246, 0.0625, 0.0543], ["O", 0.8802, 0.1898, 0.1296], ["O", 0.5843, 0.8573, 0.1379], ["Y", 0.9325, 0.3374, 0.4511], ["O", 0.314, 0.1816, 0.6241], ["O", 0.8769, 0.698, 0.9064], ["O", 0.3923, 0.3752, 0.417], ["Y", 0.9962, 0.8295, 0.8273], ["Y", 0.5962, 0.8628, 0.7168], ["O", 0.6798, 0.156, 0.7023], ["O", 0.6332, 0.7328, 0.8509], ["Mg", 0.4867, 0.7051, 0.9407], ["O", 0.454, 0.712, 0.3367], ["Y", 0.7086, 0.0653, 0.5292], ["O", 0.7169, 0.6463, 0.3284], ["O", 0.2655, 0.1598, 0.3715], ["O", 0.8534, 0.249, 0.8594], ["O", 0.7751, 0.9432, 0.6676], ["O", 0.9376, 0.8428, 0.4206], ["Mg", 0.0689, 0.8175, 0.2128], ["Mg", 0.852, 0.7473, 0.301], ["Y", 0.2646, 0.3278, 0.2699], ["Mg", 0.7684, 0.1925, 0.2609], ["O", 0.4062, 0.706, 0.0912], ["Mg", 0.3158, 0.5656, 0.1338], ["O", 0.1906, 0.3435, 0.8471], ["Y", 0.9905, 0.6084, 0.0364], ["O", 0.831, 0.9037, 0.1997], ["O", 0.4881, 0.2274, 0.9455], ["O", 0.2563, 0.5449, 0.2969], ["Y", 0.4821, 0.1721, 0.7516], ["Mg", 0.7939, 0.6245, 0.7675], ["O", 0.0563, 0.9898, 0.2399], ["Mg", 0.4141, 0.8439, 0.2056], ["O", 0.6842, 0.6364, 0.0702], ["O", 0.182, 0.6098, 0.0265]]}, "structure_after_r2scan": {"lattice_angstrom": [[11.065, -0.129, 0.058], [-0.129, 11.48, -0.005], [0.058, -0.005, 11.367]], "sites_fractional": [["O", 0.8692, 0.9615, 0.9132], ["O", 0.9316, 0.4866, 0.7418], ["O", 0.4854, 0.7434, 0.6191], ["Y", 0.9689, 0.0309, 0.068], ["O", 0.9195, 0.4288, 0.0844], ["O", 0.5163, 0.3495, 0.6672], ["Y", 0.0177, 0.3205, 0.767], ["Y", 0.7515, 0.8111, 0.0102], ["Mg", 0.2754, 0.7082, 0.3596], ["O", 0.313, 0.3984, 0.0895], ["Mg", 0.0652, 0.5377, 0.3184], ["O", 0.6846, 0.5117, 0.7946], ["O", 0.9955, 0.1339, 0.7125], ["Y", 0.2408, 0.7928, 0.0117], ["Y", 0.1737, 0.0649, 0.707], ["O", 0.4029, 0.1999, 0.1696], ["Mg", 0.013, 0.296, 0.1503], ["Y", 0.5873, 0.3405, 0.4782], ["O", 0.9701, 0.7571, 0.647], ["O", 0.6648, 0.3838, 0.0469], ["Mg", 0.0753, 0.8256, 0.5173], ["Mg", 0.8118, 0.3041, 0.0138], ["Mg", 0.5638, 0.6699, 0.1973], ["Y", 0.7328, 0.4844, 0.2033], ["O", 0.7305, 0.6746, 0.6042], ["O", 0.2003, 0.9363, 0.5623], ["Mg", 0.825, 0.8144, 0.5608], ["O", 0.5702, 0.5312, 0.4929], ["O", 0.6372, 0.0927, 0.2119], ["O", 0.2312, 0.8184, 0.2306], ["Mg", 0.4424, 0.533, 0.3671], ["O", 0.182, 0.9084, 0.8195], ["O", 0.2981, 0.1142, 0.846], ["O", 0.9799, 0.6588, 0.2215], ["Y", 0.0639, 0.5775, 0.6222], ["O", 0.3239, 0.5389, 0.675], ["Mg", 0.492, 0.3547, 0.0897], ["O", 0.522, 0.4901, 0.2156], ["O", 0.4241, 0.9737, 0.6737], ["Mg", 0.6342, 0.5255, 0.9533], ["O", 0.7717, 0.3736, 0.5607], ["O", 0.5424, 0.0033, 0.8749], ["O", 0.466, 0.5507, 0.8991], ["Y", 0.2438, 0.0392, 0.2163], ["Mg", 0.4926, 0.1317, 0.2986], ["Mg", 0.9206, 0.9857, 0.3393], ["Mg", 0.6665, 0.9307, 0.2619], ["O", 0.1292, 0.1742, 0.0913], ["O", 0.683, 0.8877, 0.4334], ["O", 0.3467, 0.9639, 0.0536], ["Y", 0.2784, 0.2432, 0.9787], ["O", 0.0956, 0.372, 0.5865], ["Mg", 0.3603, 0.9584, 0.8647], ["Y", 0.5288, 0.5653, 0.6874], ["O", 0.8526, 0.1285, 0.4045], ["O", 0.0476, 0.8288, 0.0339], ["Y", 0.2724, 0.5333, 0.8646], ["Y", 0.2999, 0.3633, 0.5986], ["O", 0.0652, 0.3598, 0.2996], ["O", 0.374, 0.7858, 0.8569], ["Y", 0.3597, 0.0406, 0.4945], ["Y", 0.7217, 0.3401, 0.7395], ["Mg", 0.831, 0.0789, 0.781], ["Mg", 0.5886, 0.7234, 0.4657], ["O", 0.4137, 0.9784, 0.3118], ["O", 0.9466, 0.5268, 0.4532], ["O", 0.5447, 0.1483, 0.4607], ["O", 0.1867, 0.6976, 0.5089], ["O", 0.1475, 0.6669, 0.7857], ["Y", 0.2942, 0.7773, 0.6748], ["O", 0.7439, 0.3436, 0.331], ["Mg", 0.7647, 0.5503, 0.4876], ["Y", 0.5205, 0.0701, 0.0487], ["O", 0.8741, 0.188, 0.1255], ["O", 0.5867, 0.8521, 0.1328], ["Y", 0.9384, 0.3326, 0.4558], ["O", 0.315, 0.1804, 0.6227], ["O", 0.8808, 0.6927, 0.9035], ["O", 0.3896, 0.3745, 0.4257], ["Y", 0.0038, 0.8239, 0.8263], ["Y", 0.5893, 0.8738, 0.732], ["O", 0.6773, 0.1531, 0.6965], ["O", 0.6383, 0.756, 0.8665], ["Mg", 0.492, 0.7139, 0.9512], ["O", 0.4558, 0.7105, 0.3411], ["Y", 0.7092, 0.061, 0.5259], ["O", 0.7147, 0.6384, 0.3325], ["O", 0.2585, 0.1554, 0.3667], ["O", 0.8475, 0.2524, 0.8586], ["O", 0.7715, 0.9418, 0.6651], ["O", 0.9393, 0.8386, 0.4174], ["Mg", 0.0569, 0.8184, 0.2099], ["Mg", 0.8462, 0.7447, 0.3026], ["Y", 0.2689, 0.3265, 0.2807], ["Mg", 0.7693, 0.191, 0.2625], ["O", 0.4051, 0.701, 0.0992], ["Mg", 0.3137, 0.5592, 0.1382], ["O", 0.1956, 0.3557, 0.8397], ["Y", 0.987, 0.6032, 0.0341], ["O", 0.8344, 0.894, 0.1972], ["O", 0.483, 0.2355, 0.9455], ["O", 0.2512, 0.5441, 0.3022], ["Y", 0.4774, 0.1623, 0.7559], ["Mg", 0.8135, 0.6218, 0.756], ["O", 0.0551, 0.9891, 0.2348], ["Mg", 0.4165, 0.8407, 0.2084], ["O", 0.6966, 0.6334, 0.0783], ["O", 0.1815, 0.6041, 0.0278]]}, "run_times": ["r²SCAN and HSE06 on the channel's crystal in our DFT code (8 atoms): 8 s on 16 vCPUs (Intel Xeon).", "melt, quench and vibrations of the glass with PET-MAD, 6 runs (108 atoms): 1,428 to 1,977 s each on 4 vCPUs (AMD EPYC).", "r²SCAN relaxation of the glass in our DFT code, 6 runs (108 atoms): 84 to 479 s each on 16 vCPUs (AMD EPYC, Intel Xeon).", "levels of the glass in our DFT code, once with HSE06 and twice with dielectric-dependent PBE0, 6 runs (108 atoms): 195 to 563 s each on 16 vCPUs (AMD EPYC, Intel Xeon).", "melt and quench of the insulator on the channel with PET-MAD, 10 runs (279 atoms): 1,160 to 1,906 s each on 16 vCPUs (AMD EPYC).", "r²SCAN relaxation of the stack in our DFT code, 10 runs (375 atoms): 198 to 315 s each on 16 vCPUs (AMD EPYC, Intel Xeon)."]}